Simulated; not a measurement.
{"formula": "Bi4O4I3Cl", "space_group": "Amm2", "property": "Bader charges", "method": {"name": "r²SCAN+rVV10, with Bader's analysis of the density", "program": "our DFT code", "known_error": "In our tests on over 100 crystals, our DFT code's and VASP's mean charges of an element differed by 0.01 e in the median, and by about 0.3 e at most, in perchlorates, where our DFT code's match a calculation with all the electrons."}, "notes": ["Sites are numbered by element in the order of the structure's list, and are given only where an element's atoms differ by 0.05 e or more.", "A Bader charge is not an oxidation state: in a salt it's usually smaller, and in an alloy it also counts how the atoms share the space.", "Our own script averages the atoms' charges, and gives any maximum of the density on a bond between two like atoms of a non-metal or metalloid to those atoms.", "The values leave out spin–orbit coupling.", "The remaining notes are on the crystal's structure and ground state.", "The gap in r²SCAN+rVV10 is typically 20 to 30% too narrow, by our tests.", "With spin–orbit coupling a gap in r²SCAN+rVV10 is usually too narrow, so it needn't be nearer the real one than the gap without."], "structure": {"cell": {"a": 3.963, "b": 7.904, "c": 18.009}, "sites": [["Bi", "2a", 0, 0, 0], ["Bi", "2a", 0, 0, 0.4986], ["Bi", "4e", 0.5, 0.2469, 0.6359], ["O", "2b", 0.5, 0, 0.0696], ["O", "2b", 0.5, 0, 0.5656], ["O", "4d", 0, 0.2507, 0.0677], ["I", "2a", 0, 0, 0.2366], ["I", "4e", 0.5, 0.2458, 0.8964], ["Cl", "2a", 0, 0, 0.7122]], "relaxed_in": "r²SCAN+rVV10", "starting_structure": "a calculated one, made by putting other elements into a structure from the Materials Project or the Crystallography Open Database and relaxing it with the learned potential PET-OMat"}, "values": {"mean_charges_e": {"Bi": 1.82, "O": -1.24, "I": -0.53, "Cl": -0.71}, "charges_of_unlike_sites_e": {"Bi1": 1.77, "Bi2": 1.78, "Bi3": 1.85}, "mean_basin_volumes_Å3": {"Bi": 19.3, "O": 12.3, "I": 41.4, "Cl": 31.3}}, "ground_state": {"method": "r²SCAN+rVV10", "program": "our DFT code", "energy_above_hull_meV_per_atom": 12, "magnetic_order": "none"}, "run_times": {"this_property": ["Our DFT code, r²SCAN+rVV10 single point with Bader charges (12 atoms, 128 k-points): 71 s on 4 vCPUs (Intel Xeon)."]}}